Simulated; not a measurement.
{"formula": "CaZn(CO3)2", "space_group": "R-3", "property": "relaxed structure and formation energy", "method": {"name": "r²SCAN", "program": "dft", "known_error": "On oxides and halides in our tests, it missed measured formation enthalpies by 0.07 eV per atom and volumes by 1% on average. Its competing phases and elements may have used any of our builds. Put on one zero, their energies agreed within 0.13 meV per atom in nine of ten, but about one magnetic run in fifty ended in another state."}, "notes": ["A learned potential took the relaxation's first steps, and DFT finished it. No distortion of lower symmetry was looked for, except any that an order of spins or orbitals brings, so the crystal may be unstable against one.", "The hull is built from a list of measured and predicted phases of these elements, in the same method. Most of those were relaxed by a learned potential and then loosely by DFT, which in a few left the potential's cell as it was.", "The formation energy is relative to fcc Ca, hcp Zn, graphite and O₂ molecules.", "Our list of phases has no other structure of this formula, so none was compared.", "The gap in r²SCAN is typically 20 to 30% too narrow, by our tests."], "values": {"formation_energy_eV_per_atom": -2.003, "energy_above_hull_meV_per_atom": 1, "cohesive_energy_eV_per_atom": 5.59, "band_gap_eV": 4.8, "gap_is_direct": false, "least_direct_gap_eV": 5.71, "density_g_per_cm3": 3.5, "volume_Å3_per_atom": 10.71, "magnetic_order": "none", "dimensions_of_bonding": 3, "is_polar": false, "nearest_neighbours_Å": {"C–O": 1.29, "Zn–O": 2.1, "Ca–O": 2.36}, "neighbours": {"Ca": "6 O at 2.36 Å [CaO₆ octahedron, angles 87 to 93°]", "Zn": "6 O at 2.10 Å [ZnO₆ octahedron]", "C": "3 O at 1.29 Å", "O": "1 C at 1.29 Å, 1 Zn at 2.10 Å (C–O–Zn 125°) and 1 Ca at 2.36 Å"}, "shortest_distances_of_other_pairs_Å": {"Ca–Zn": 3.85}, "lowest_mixture_of_other_formulas": [{"formula": "CaCO3", "space_group": "R-3c", "share_of_atoms": 0.5, "formation_energy_eV_per_atom": -2.433, "structure_is_from": "the Materials Project"}, {"formula": "ZnCO3", "space_group": "R-3c", "share_of_atoms": 0.5, "formation_energy_eV_per_atom": -1.574, "structure_is_from": "the Materials Project"}], "energy_above_that_mixture_meV_per_atom": 1}, "measured": ["Measured: density 3.45 g/cm³ (minrecordite, given as specific gravity).", "Measured: density 3.45 g/cm³ (minrecordite, dolomite type, specific gravity)."], "structure": {"cell": {"a": 4.812, "c": 16.017}, "sites": [["Ca", "3a", 0, 0, 0], ["Zn", "3b", 0, 0, 0.5], ["C", "6c", 0, 0, 0.2423], ["O", "18f", 0.0275, 0.2799, 0.2436]], "relaxed_in": "r²SCAN", "before_relaxation": {"source": "a calculated one from the Materials Project", "space_group": "R-3", "cell": {"a": 4.866, "c": 16.332}, "sites": [["Ca", "3a", 0, 0, 0], ["Zn", "3b", 0, 0, 0.5], ["C", "6c", 0, 0, 0.2425], ["O", "18f", 0.0294, 0.28, 0.2441]]}}, "notes_on_the_results": {"notes": ["Through its 6 O, Ca shares corners with 6 Zn and 6 C. Through its 6 O, Zn shares corners with 6 Ca and 6 C. Through its 3 O, C shares corners with 3 Ca and 3 Zn.", "The relaxed crystal is itself among the listed phases, one from the Materials Project, and the Materials Project or the COD lists a sample in its space group.", "No moments survive from a start with parallel spins.", "The band gap is indirect, from the zone-boundary point k = (0.5, 0, 0.5) to the zone-boundary point k = (0, 0, 1.5). The least direct gap lies at a point near k = (0.12, −0.07, 1.37). Here k is in the reciprocal axes of the conventional cell."]}, "run_times": {"relaxation_and_ground_state": ["r²SCAN single point, 2 runs (10 atoms): 7 s (98 k-points, spin-polarised) and 8 s (432 k-points) on 4 vCPUs (Intel Xeon).", "r²SCAN relaxation (10 atoms, 98 k-points, 4 steps): 6 s on 4 vCPUs (Intel Xeon).", "r²SCAN single point with band energies, 3 runs (10 atoms, 98 k-points): from 7 s (bands at 51 k-points) to 12 s (bands at 140 k-points) on 4 vCPUs, summing to 26 s.", "Together these used 3.1 vCPU-minutes."]}}